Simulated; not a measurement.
{"title": "HF breaking the Si–Ge dimer bond of (*GeH)(*Si)₂Si(OH), on Si₀.₅Ge₀.₅(100), with OH on each dimer's Si and H on its Ge, on alternate sides of the row, at site 6", "sort": "cleavage of a dimer bond", "process": "chemical etching, by neutral molecules or atoms in a vacuum, with no ions, light or solvent", "equation": "(*GeH)(*Si)₂Si(OH) + HF(g) → (*Si)₂SiF(OH) + *GeH₂", "notation": "A star marks an atom that is bound to the rest of the solid, a dot a dangling bond, and (g) one molecule or atom in the gas.", "surface": "Si₀.₅Ge₀.₅(100), with OH on each dimer's Si and H on its Ge, on alternate sides of the row.", "molecules": ["HF, hydrogen fluoride"], "series": [{"series": "A molecule breaks one of a surface atom's bonds (the proton's relay: none; the surface: Si₀.₅Ge₀.₅(100), with OH on each dimer's Si and H on its Ge, on alternate sides of the row; the site: 6; the bond: to *GeH (a dimer bond); the atom's end groups: (OH); the atom's bonds to the solid: 3)", "what_changes": "the etchant", "here": "HF"}, {"series": "A molecule breaks one of a surface atom's bonds (the etchant: HF; the surface: Si₀.₅Ge₀.₅(100), with OH on each dimer's Si and H on its Ge, on alternate sides of the row; the site: 6; the bond: to *GeH (a dimer bond); the atom's end groups: (OH); the atom's bonds to the solid: 3)", "what_changes": "the proton's relay", "here": "none"}, {"series": "A molecule breaks one of a surface atom's bonds (the etchant: HF; the proton's relay: none; the surface: Si₀.₅Ge₀.₅(100), with OH on each dimer's Si and H on its Ge, on alternate sides of the row; the site: 6; the atom's end groups: (OH); the atom's bonds to the solid: 3; the kind of bond: one to the solid)", "what_changes": "the bond", "here": "to *GeH (a dimer bond)"}, {"series": "A molecule breaks one of a surface atom's bonds (the etchant: HF; the proton's relay: none; the atom's end groups: (OH); the atom's bonds to the solid: 3; the kind of bond: one to the solid)", "what_changes": "the surface and its site, and where an atom has unlike bonds the one that breaks", "here": "Si₀.₅Ge₀.₅(100), with OH on each dimer's Si and H on its Ge, on alternate sides of the row; site 6; (*GeH)(*Si)₂Si(OH); bond to *GeH (a dimer bond)"}], "method": {"slab": "The slab was cut from the bulk crystal, with 7 atomic layers and an H-capped back. The lowest 2 layers and their H are held. The best arrangements from annealing with the learned potential PET-MAD-S were at most 0.01 eV lower in DFT. For this record DFT relaxed all but the 32 held atoms of the slab's 84 (Ge₂₈Si₂₈H₂₄O₄), in a periodic cell of 11.07 by 11.07 Å at 90° (1.22 nm²) that is 25 Å high.", "dft": "Plane-wave PAW DFT, with a cutoff of 570 eV (around which the plane waves fade out), a 2×2 mesh of k-points shifted from Γ by 0.5 and 0.5 of a step, Gaussian smearing of 0.01 eV and a dipole correction. Each gas is one molecule in a box, at the same cutoff. Structures were converged on r²SCAN+rVV10's own forces, to 0.03 eV/Å unless a doubt says otherwise, by our optimiser, in which a learned potential only chooses the next point. Each energy is then a single point with a search for lower electronic states, magnetic ones included. The values in HSE06-D3(BJ), rev-vdW-DF2, RPBE and ωB97M-V are such single points on r²SCAN+rVV10's structures, and not those methods' own minima or saddles. RPBE has no dispersion term, so can put a state that dispersion binds, as it does a large adsorbed molecule, far too high.", "search": "Paths were searched with the potential PET-MAD (PET-MAD-S 1.6, learned from r²SCAN without spin), with D3(BJ) added. From 1 choice of reacting atoms it relaxed 179 poses with the bonds half made, tried to climb from 26 of them to saddles, and drove the bonds from 16 other starts, and found 38 paths, repeats included. 4 of the lowest paths were then tried in DFT. The record gives one that runs downhill from the gas if there is one, and otherwise the lowest, preferring those without side reactions. Each saddle has a negative curvature in DFT, and was followed down on both sides. A lower path, or another reaction altogether, may exist. Any barrier between the gas and the path's start wasn't searched for in DFT. Beside those counts, a second search from 39 new starts, with another learned potential, offered DFT one further path. The lowest product was also sought by a second search, from new starts. DFT also relaxed an adsorbed form that an earlier search had met on this surface, for this step or another. That gave the adsorbed complex.", "zero_point_terms": "They are harmonic, from the vibrations of 11 atoms at and around the reacting bonds, with all the others held.", "warnings": "The optimiser's points go through the program's interface for dynamics, which can warn of a trajectory's energy whenever the search jumps to an unrelated structure. A real change of electronic state at a given structure shows against its single point, and is then listed as a doubt."}, "known_errors": ["Where 17 saddles from the same search were set against experiments, mostly for small molecules on silicon and metals, r²SCAN+rVV10's energy from the gas was off by 0.38 eV on average (70% of their mean size), and too low in 16. Against seven measured activation energies of eliminations from silanes, halodisilanes and germanes in the gas, r²SCAN+rVV10 with zero-point terms was off by 0.18 eV on average (8%), and missed our mark on the changes between like reactions (0.28 eV off, or about 100% of their mean size). On those molecules ωB97M-V (7%) and CCSD(T) (5%) met our marks. The highest step of one atom's removal didn't predict the measured activation energies of eight whole etches of Si and SiO₂, and missed our mark. Three of those, all by halogens or their atoms, had a stage for which no path to a stable product was found, and the other five were off by 0.8 eV on average (about 80%).", "In a random 44 steps with a whole barrier, a harder search from another seed moved that by a mean 0.04 eV (3%), and lowered no highest saddle by over 0.05 eV, but in two it found only a barrier 0.3 or 0.5 eV (5 or 48%) higher. Of eight with a partial or stray path, it lowered one by 1.05 eV (75% of those barriers' mean). Of 11 with no barrier, it gave a saddle in one. ", "Energies are electronic ones, extrapolated to no smearing, with no zero-point, thermal or entropy terms and no spin–orbit coupling. They hold for this slab and coverage, and the slab's size wasn't varied for this case."], "doubts": ["The alloy is one random arrangement, with each layer half Ge and every dimer Si–Ge, whereas Ge gathers at a real face."], "reacting_bonds": {"mechanism_searched": "The reacting Si atom gains F, and the Ge atom from which it parts gains H.", "site_and_mechanism": "directly", "bonds_to_form": ["Si55–F85", "Ge54–H86"], "bonds_to_break": ["F85–H86", "Si55–Ge54"]}, "outcome": "One saddle was found on the path.", "values": [{"quantity": "barrier", "definition": "The energy of the saddle less that of the adsorbed complex. The path itself starts 0.10 eV above the latter, and no barrier between those two was calculated.", "eV": {"r²SCAN+rVV10": 1.61, "HSE06-D3(BJ)": 1.71, "rev-vdW-DF2": 1.49, "RPBE": 1.56, "ωB97M-V": 1.72}, "agreement": "The slab's 4 methods with dispersion span 0.23 eV, or 14% of r²SCAN+rVV10's value.", "zero_point_term_to_add_eV": {"r²SCAN+rVV10": -0.09}}, {"quantity": "saddle's energy from the gas", "definition": "The energy of the saddle less that of the reactants apart. It's negative where the saddle lies below the gas's level.", "eV": {"r²SCAN+rVV10": 0.92, "HSE06-D3(BJ)": 1.08, "rev-vdW-DF2": 0.85, "RPBE": 1.26, "ωB97M-V": 1.07}, "agreement": "The slab's 4 methods with dispersion agree on the sign, and span 0.23 eV, or 25% of r²SCAN+rVV10's value. RPBE, without dispersion, has the same sign as r²SCAN+rVV10.", "zero_point_term_to_add_eV": {"r²SCAN+rVV10": -0.01}}, {"quantity": "reverse barrier", "definition": "The energy of the saddle less that of the path's end.", "eV": {"r²SCAN+rVV10": 2.49, "HSE06-D3(BJ)": 2.44, "rev-vdW-DF2": 2.24, "RPBE": 2.15, "ωB97M-V": 2.68}, "agreement": "The slab's 4 methods with dispersion span 0.44 eV, or 18% of r²SCAN+rVV10's value.", "zero_point_term_to_add_eV": {"r²SCAN+rVV10": -0.04}}, {"quantity": "adsorption energy", "definition": "The energy of the adsorbed complex less that of the reactants apart. It's negative where the gas binds, before it reacts. Only places near the reacting sites were searched.", "eV": {"r²SCAN+rVV10": -0.69, "HSE06-D3(BJ)": -0.63, "rev-vdW-DF2": -0.64, "RPBE": -0.31, "ωB97M-V": -0.65}, "agreement": "The slab's 4 methods with dispersion agree on the sign, and span 0.06 eV, or 9% of r²SCAN+rVV10's value. RPBE, without dispersion, has the same sign as r²SCAN+rVV10.", "zero_point_term_to_add_eV": {"r²SCAN+rVV10": 0.08}}, {"quantity": "reaction energy", "definition": "The energy of the path's end less that of the reactants apart. It's negative where the step releases energy. The product is the minimum in which this path ends, and may not be the lowest.", "eV": {"r²SCAN+rVV10": -1.57, "HSE06-D3(BJ)": -1.37, "rev-vdW-DF2": -1.39, "RPBE": -0.9, "ωB97M-V": -1.61}, "agreement": "The slab's 4 methods with dispersion agree on the sign, and span 0.24 eV, or 15% of r²SCAN+rVV10's value. RPBE, without dispersion, has the same sign as r²SCAN+rVV10.", "zero_point_term_to_add_eV": {"r²SCAN+rVV10": 0.03}}], "rate_constants": {"about": "log₁₀ of rates in s⁻¹ over one saddle at one site, by harmonic transition-state theory. Each takes its method's energies, and r²SCAN+rVV10's quantum vibrations of the atoms that the zero-point terms cover, with those under 50 cm⁻¹ raised to that. The spread is that of the methods with dispersion. It isn't the whole error, since tunnelling, other paths, anharmonic motion and the other atoms' entropy are left out. None is given where a barrier is too low for the theory, or from a molecule that the method binds by under 3kT. They haven't been checked against measurements, and aren't rates of growth or etching.", "tables": [{"of": "From the gas over the saddle. It's for a free site and an ideal gas at 1 Torr, and holds while adsorbed molecules mostly desorb again. None is given where they would mostly fill the site.", "rates": [{"celsius": 250, "log10_per_second": {"r²SCAN+rVV10": -5.6, "HSE06-D3(BJ)": -7.1, "rev-vdW-DF2": -5.0, "RPBE": -8.8, "ωB97M-V": -7.0}, "spread_in_decades": 2.1}, {"celsius": 600, "log10_per_second": {"r²SCAN+rVV10": -2.1, "HSE06-D3(BJ)": -3.0, "rev-vdW-DF2": -1.7, "RPBE": -4.0, "ωB97M-V": -2.9}, "spread_in_decades": 1.3}]}, {"of": "From the adsorbed complex over the saddle. The molecule can desorb instead, so this doesn't rank gases by how readily they react.", "rates": [{"celsius": 25, "log10_per_second": {"r²SCAN+rVV10": -13.2, "HSE06-D3(BJ)": -14.8, "rev-vdW-DF2": -11.1, "RPBE": -12.3, "ωB97M-V": -14.9}, "spread_in_decades": 3.8}, {"celsius": 250, "log10_per_second": {"r²SCAN+rVV10": -2.0, "HSE06-D3(BJ)": -2.9, "rev-vdW-DF2": -0.8, "RPBE": -1.5, "ωB97M-V": -3.0}, "spread_in_decades": 2.2}, {"celsius": 600, "log10_per_second": {"r²SCAN+rVV10": 4.0, "HSE06-D3(BJ)": 3.4, "rev-vdW-DF2": 4.7, "RPBE": null, "ωB97M-V": 3.4}, "spread_in_decades": 1.3}]}, {"of": "Backwards from the path's end over the saddle.", "rates": [{"celsius": 25, "log10_per_second": {"r²SCAN+rVV10": -28.7, "HSE06-D3(BJ)": -27.9, "rev-vdW-DF2": -24.5, "RPBE": -23.0, "ωB97M-V": -31.9}, "spread_in_decades": 7.4}, {"celsius": 250, "log10_per_second": {"r²SCAN+rVV10": -10.7, "HSE06-D3(BJ)": -10.2, "rev-vdW-DF2": -8.3, "RPBE": -7.5, "ωB97M-V": -12.5}, "spread_in_decades": 4.2}, {"celsius": 600, "log10_per_second": {"r²SCAN+rVV10": -1.1, "HSE06-D3(BJ)": -0.8, "rev-vdW-DF2": 0.3, "RPBE": 0.8, "ωB97M-V": -2.2}, "spread_in_decades": 2.5}]}]}, "notes": ["A separate search over sites and conformers found no product of this equation alone that lies more than 0.05 eV below this path's."], "states": {"about": "All of these are r²SCAN+rVV10's, unless a key names another method. An atom's number is its place in the cell, and a bonded neighbour is any atom within about 1.3 times the sum of the covalent radii, which at a saddle can be a mere contact. Energies count from the surface before the step, with any arriving gas far away. An imaginary wavenumber is from DFT's curvature along a direction that the optimiser's model gave, so its size is a lower limit. Stiff vibrations are the harmonic ones above 1300 cm⁻¹, of the atoms around the reacting bonds alone. Bader's charges are left out where their basins were doubtful, and on a slab with covalent bonds between like atoms, where their signs can mislead. Löwdin's are on another scale, and are too positive by the electrons that their orbitals miss, as their mean shows. A slab's gap and edges are those of the whole thin slab at its k-points, surface states and underside included, so they aren't the material's own. Those points omit Γ, so they can overstate even the slab's gap, and serve only to compare states. Where a molecule has no bound empty level, its LUMO is a state of its box. The dipole is the whole cell's, and is positive where its positive end is on top.", "in_order": [{"state": "the surface before the step", "is": "a minimum", "lengths_Å": {"Si55–Ge54": 2.47}, "stiff_vibrations_per_cm": [2043, 3830], "bonded_neighbours_Å": {"Ge54": "H81 1.54, Si43 2.40, Si55 2.47, Ge46 2.44", "Si55": "O82 1.66, Si47 2.35, Si48 2.37, Ge54 2.47"}, "loewdin_charges_e": {"Ge54": 0.0, "Si55": 0.65, "mean of all atoms": 0.04}, "gap_eV": {"r²SCAN+rVV10": 1.48, "HSE06-D3(BJ)": 1.89}, "band_edges_from_the_vacuum_eV": {"r²SCAN+rVV10": {"highest_filled": -4.72, "lowest_empty": -3.24}, "HSE06-D3(BJ)": {"highest_filled": -4.98, "lowest_empty": -3.09}}, "dipole_e_Å": 0.23}, {"state": "the arriving gas", "is": "a molecule of HF", "lengths_Å": {"F85–H86": 0.92}, "stiff_vibrations_per_cm": [4095], "bonded_neighbours_Å": {"F85": "H86 0.92", "H86": "F85 0.92"}, "loewdin_charges_e": {"F85": -0.46, "H86": 0.53, "mean of all atoms": 0.04}, "homo_lumo_gap_eV": {"r²SCAN+rVV10": 9.73, "HSE06-D3(BJ)": 10.74}}, {"state": "the adsorbed complex", "is": "a minimum off the path, the lowest that was found with the gas whole, which may lie at another site", "energy_eV": -0.69, "lengths_Å": {"F85–H86": 0.96, "H86–O79": 1.58, "F85–H83": 1.91}, "stiff_vibrations_per_cm": [2050, 3188, 3742], "bonded_neighbours_Å": {"O79": "H80 0.96, Si53 1.70", "H83": "O82 0.97", "F85": "H86 0.96", "H86": "F85 0.96"}, "loewdin_charges_e": {"O79": -0.71, "H83": 0.43, "F85": -0.49, "H86": 0.47, "mean of all atoms": 0.04}, "gap_eV": {"r²SCAN+rVV10": 1.48, "HSE06-D3(BJ)": 1.89}, "dipole_e_Å": 0.17}, {"state": "the path's start", "is": "a minimum", "energy_eV": -0.59, "lengths_Å": {"Si55–F85": 3.59, "Ge54–H86": 3.5, "F85–H86": 0.96, "Si55–Ge54": 2.46}}, {"state": "the saddle", "is": "a saddle", "energy_eV": 0.92, "lengths_Å": {"Si55–F85": 2.22, "Ge54–H86": 2.06, "F85–H86": 1.0, "Si55–Ge54": 3.2}, "angles_deg": {"H86–F85–Si55": 81, "Ge54–Si55–F85": 65, "F85–H86–Ge54": 167, "Si55–Ge54–H86": 46}, "imaginary_wavenumber_per_cm": 227, "stiff_vibrations_per_cm": [1930, 2411, 3805], "bonded_neighbours_Å": {"Ge54": "H81 1.56, Si43 2.39, Ge46 2.43", "Si55": "O82 1.65, F85 2.22, Si47 2.34, Si48 2.35", "F85": "H86 1.00, Si55 2.22", "H86": "F85 1.00"}, "loewdin_charges_e": {"Ge54": -0.19, "Si55": 0.83, "F85": -0.42, "H86": 0.38, "mean of all atoms": 0.04}, "gap_eV": {"r²SCAN+rVV10": 1.43, "HSE06-D3(BJ)": 1.85}, "dipole_e_Å": 0.14}, {"state": "the path's end", "is": "a minimum", "energy_eV": -1.57, "lengths_Å": {"Si55–F85": 1.61, "Ge54–H86": 1.52, "F85–H86": 2.45, "Si55–Ge54": 4.25}, "stiff_vibrations_per_cm": [2035, 2133, 3812], "bonded_neighbours_Å": {"Ge54": "H86 1.52, H81 1.55, Si43 2.39, Ge46 2.44", "Si55": "F85 1.61, O82 1.64, Si47 2.34, Si48 2.36", "F85": "Si55 1.61", "H86": "Ge54 1.52"}, "loewdin_charges_e": {"Ge54": 0.16, "Si55": 1.15, "F85": -0.49, "H86": -0.01, "mean of all atoms": 0.04}, "gap_eV": {"r²SCAN+rVV10": 1.56, "HSE06-D3(BJ)": 1.98}, "dipole_e_Å": 0.14}]}, "structures": {"about": "Positions in Å of the reacting groups and the atoms that hold them, with the vacuum along +z. The minima and saddles are r²SCAN+rVV10's. The slab is periodic in its plane, so two bonded atoms may be printed a cell apart.", "the path's start": "Si43 4.08 9.76 13.82; Ge46 1.29 6.97 13.91; Si47 -1.28 9.62 13.95; Si48 1.44 12.35 13.82; Ge54 2.28 8.85 15.09; Si55 0.53 10.58 15.12; H81 2.69 8.47 16.53; O82 0.17 10.98 16.68; F85 2.88 10.96 17.80; H86 3.77 10.96 17.44", "the saddle": "Si43 4.08 9.73 13.85; Ge46 1.31 6.98 13.94; Si47 -1.33 9.57 13.89; Si48 1.49 12.41 13.80; Ge54 2.36 8.77 15.21; Si55 0.08 11.02 15.07; H81 3.08 8.06 16.40; O82 -1.01 11.87 15.96; F85 1.20 10.95 16.99; H86 1.65 10.19 16.53", "the path's end": "Si43 4.13 9.74 13.84; Ge46 1.31 6.93 13.94; Si47 -1.35 9.63 13.91; Si48 1.44 12.41 13.82; Ge54 2.98 8.16 15.22; Si55 -0.05 11.14 15.14; H81 4.06 7.08 15.49; O82 -1.11 12.10 15.94; F85 0.82 10.36 16.25; H86 2.54 8.65 16.59"}, "run_times": ["search for the step's paths with the learned potential PET-MAD and D3(BJ) (86 atoms): 3,289 s on 16 vCPUs (AMD EPYC).", "starts for a second search with the learned potential PET-MAD and D3(BJ) (86 atoms): 221 s on 8 vCPUs (Intel Xeon).", "searches for saddles and their ends with a learned potential, and not DFT (86 atoms): 31 s on one shared H100.", "single points on a second search's paths with the learned potential PET-MAD and D3(BJ) (86 atoms): 28 s on 4 vCPUs (Intel Xeon).", "r²SCAN+rVV10 relaxation, with the learned potential PET-MAD choosing the steps, 9 runs (84 to 86 atoms): 47 to 219 s each on 16 vCPUs (AMD EPYC, Intel Xeon).", "r²SCAN+rVV10 single point, with a search for lower electronic states, 12 runs (84 to 86 atoms): 95 to 263 s each on 16 vCPUs (AMD EPYC, AMD EPYC 9755, Intel Xeon).", "r²SCAN+rVV10 relaxation of a molecule in the DFT code, with the learned potential PET-MAD choosing the steps (2 atoms): 11 s on 8 vCPUs (AMD EPYC).", "r²SCAN+rVV10 single point of a molecule in the DFT code, with a search for lower electronic states (2 atoms): 17 s on 8 vCPUs (AMD EPYC).", "r²SCAN+rVV10 search for saddles and their ends in the DFT code, with the learned potential PET-MAD choosing the steps (86 atoms): 1,031 s on 16 vCPUs (AMD EPYC).", "search for the lowest product with the learned potential PET-MAD and D3(BJ) (86 atoms): 253 s on 16 vCPUs (Intel Xeon).", "first guesses at the step's saddles with the learned potential PET-MAD and D3(BJ) (86 atoms): 195 s on 16 vCPUs (Intel Xeon).", "relaxations with a learned potential, and not DFT (86 atoms): 42 s on one shared H100.", "checks of the proposed structures with the learned potential PET-MAD and D3(BJ) (86 atoms): 21 s on 8 vCPUs (AMD EPYC).", "rev-vdW-DF2 single point of a molecule in the DFT code, with a search for lower electronic states (2 atoms): 9 s on 8 vCPUs (AMD EPYC).", "RPBE single point of a molecule in the DFT code, with a search for lower electronic states (2 atoms): 6 s on 8 vCPUs (AMD EPYC).", "HSE06-D3(BJ) single point of a molecule in the DFT code, with a search for lower electronic states (2 atoms): 12 s on 8 vCPUs (AMD EPYC).", "ωB97M-V single point of a molecule in the DFT code, with a search for lower electronic states (2 atoms): 30 s on 8 vCPUs (AMD EPYC).", "rev-vdW-DF2 single point, with a search for lower electronic states (84 atoms): 142 s on 16 vCPUs (Intel Xeon).", "RPBE single point, with a search for lower electronic states (84 atoms): 121 s on 16 vCPUs (AMD EPYC 9755).", "HSE06-D3(BJ) single point, with a search for lower electronic states (84 atoms): 19 s on one H100.", "ωB97M-V single point, with a search for lower electronic states (84 atoms): 56 s on one H100.", "rev-vdW-DF2 single points on 3 structures in the DFT code, with a search for lower electronic states (86 atoms): 161 s on 16 vCPUs (AMD EPYC).", "RPBE single points on 3 structures in the DFT code, with a search for lower electronic states (86 atoms): 179 s on 16 vCPUs (AMD EPYC).", "HSE06-D3(BJ) single points on 3 structures in the DFT code, with a search for lower electronic states (86 atoms): 56 s on one H100.", "ωB97M-V single points on 3 structures in the DFT code, with a search for lower electronic states (86 atoms): 169 s on one H100.", "r²SCAN+rVV10 force constants by finite differences in the DFT code, 4 runs (84 to 86 atoms): 757 to 1,458 s each on 16 vCPUs (AMD EPYC, AMD EPYC 9755, Intel Xeon).", "r²SCAN+rVV10 force constants by finite differences in the DFT code (2 atoms): 25 s on 8 vCPUs (AMD EPYC)."]}